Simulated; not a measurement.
{"fragment": "Sc(MeCp)3", "formula": "ScC18H21", "covered_by": "Sc*, 21 in the cell, or 10.3 a nm²", "abbreviations": {"MeCp": "methylcyclopentadienyl, C6H7"}, "face": "Al₃Sc(111)", "about": "Part of a network of reactions for the thermal atomic layer deposition of Al3Sc on itself. The slab was cut from the crystal at rev-vdW-DF2's lattice (a = 4.094 Å), and is 7.3 Å thick, with its lowest 50% of atoms held and Al and Sc outermost. In rev-vdW-DF2 it had the lowest surface energy of 9 endings of 5 low-index faces that aren't polar, each in its smallest cell, at chemical potentials midway between those of the film's equilibria with its two neighbouring solids. In rev-vdW-DF2's tests of this slab with Cl, CO and an adatom, a finer k-mesh than the energies' moved an energy of adsorption by up to 0.03 eV (2.3%), a wider cell (where the site was the same) by 0.04 eV (2.8%), and more held layers by 0.11 eV (7.6%), where the percentages are of those energies' mean size.", "method": "Plane-wave PAW DFT in our DFT code. rev-vdW-DF2 made the structures and vibrations, from starts that learned potentials proposed, and r²SCAN+rVV10, optB88-vdW and RPBE are single points on those structures. optB88-vdW is close kin to rev-vdW-DF2, so their agreement shows little. RPBE has no dispersion, so it binds large fragments too weakly, to the slab and to each other. A star marks what is adsorbed. Energies are electronic, with no zero-point energy unless they say so. PET-MAD ran with D3 dispersion. The slab is Al84Sc28, with its lowest 56 atoms held, in a cell of 2.03 nm² by 30 Å, with a dipole correction. Its k-mesh is 2×2 shifted for structures and 2×2 shifted for energies, which are extrapolated from a Gaussian smearing of 0.2 eV. Each energy had a search for lower electronic states. rev-vdW-DF2's also tested for a magnet, and the other methods have spin only where it found one. But r²SCAN+rVV10, which favours magnets, was tried with spin on this layer in any case. In a bond or a structure the slab's atoms are marked (s) and the layer's (l), and z is from the slab's highest atom under the layer alone. Atoms count as bonded within 1.22 times the sum of their covalent radii plus 0.1 Å, and hollows of different stacking aren't told apart. The layer serves as the surface. Its atoms stay near their places in the lowest arrangement found in which all touch the slab, and none of the slab's moves by over about 1.8 Å. Each energy is taken against that layer alone. Whatever the equation names is added to the whole layer. Whether such a layer would form, or last at a process's temperature, isn't tested here.", "the_layer_alone_in_rev-vdW-DF2": {"copies_by_their_bonds": {"Sc to 3 Al": 14, "Sc to 1 Sc": 7}, "contacts_of_bonding_length_between_copies": {"Sc–Sc": 63}}, "known_errors": ["Against 9 binding energies of H, O and small molecules on Ru, Rh and Ir, derived from measurements, the mean absolute error was 0.33 eV (29% of the mean size) in rev-vdW-DF2, 0.49 (43%) in r²SCAN+rVV10, 0.33 (29%) in optB88-vdW and 0.29 (25%) in RPBE. In rev-vdW-DF2, all of them were too strong. RPBE's error is mostly that of NH₃ and two alkanes, which it binds too weakly or not at all. In rev-vdW-DF2, 7 differences between them of over 0.2 eV (0.61 on average) were 25% off, and 100% had the right sign. So rev-vdW-DF2 missed our pass mark (0.2 eV and 25%, with differences under 50% off and 85% right in sign). Trends between faces are barely tested. No measured case had a halogen, a precursor or a large ligand, or was on Mo or a compound.", "In all 26 whole reactions that were checked against tabulated enthalpies (of metal halides, carbonyls and RuO₄), all four methods put the way from the gaseous precursor to the film too far uphill, by a mean 1.6 to 1.9 eV a molecule (47% to 57% of the mean size). Their spread doesn't show this error, and how it's shared among the steps is unknown.", "That check is of clean faces. Among spectators only two values were checked, water's binding among O on Ru and CO's barrier to burning among O on Rh (with 0.44 of a layer, against the measured 0.5), and the mean absolute error was 0.18 eV (20% of the mean size) in rev-vdW-DF2, 0.33 (37%) in r²SCAN+rVV10, 0.18 (21%) in optB88-vdW and 0.27 (30%) in RPBE. These are too few for a pass.", "A lower arrangement may exist. A fragment that is no step's reactant has seldom had such a start.", "Of 161 random states and tops on covered faces, a search twice as long from another seed found one lower by over 0.1 eV for 29 (18%), by 1.12 eV at most, and only a higher one for 25. It found one for 1 of the 2 that had none.", "In 14 random cases with no spin in the narrower cells, VASP's r²SCAN+rVV10 gave the saddles' heights over their two ends within 0.008 eV of this program's on average (1.0% of their mean size), and 0.04 eV at worst."], "search": "The learned potential PET-MAD relaxed 112 starts, and then 96 changes to the lowest. The starts brought the free molecule down onto the layer, so a lower form may lie behind a barrier. Another learned potential relaxed the lowest again, with more starts. DFT relaxed 4 of the proposed structures.", "run_times": ["a search for a fragment's layers with the learned potential PET-MAD (147 atoms): 5,693 s on 16 vCPUs (Intel Xeon).", "anneals by molecular dynamics, and relaxations with a learned potential, and not DFT (133 atoms): 142 s on one shared H100.", "relaxations with a learned potential, and not DFT, 2 runs (133 to 173 atoms): 1 to 39 s each on one shared H100.", "rev-vdW-DF2 relaxation of a slab in our DFT code, 8 runs (133 to 173 atoms): 259 to 5,040 s each on 16 vCPUs (AMD EPYC, Intel Xeon).", "rev-vdW-DF2 single point on a slab in our DFT code, with a search for lower electronic states, 3 runs (133 atoms): 47 to 595 s each on 16 vCPUs (AMD EPYC, Intel Xeon).", "a search for a fragment's poses with the learned potential PET-MAD (173 atoms): 4,151 s on 16 vCPUs (AMD EPYC).", "r²SCAN+rVV10 single point on a slab in our DFT code, with a search for lower electronic states, 2 runs (133 atoms): 312 to 2,704 s each on 16 vCPUs (Intel Xeon).", "optB88-vdW single point on a slab in our DFT code, with a search for lower electronic states (133 atoms): 69 s on 16 vCPUs (AMD EPYC).", "RPBE single point on a slab in our DFT code, with a search for lower electronic states (133 atoms): 69 s on 16 vCPUs (AMD EPYC)."]}